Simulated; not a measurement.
{"formula": "Sn3GeBr8", "space_group": "R-3m", "property": "Mössbauer parameters", "of": {"nucleus": "119Sn"}, "method": {"name": "r²SCAN+rVV10", "program": "dft", "known_error": "In our tests its isomer shifts missed 27 measured ones by 0.12 mm/s on average, and its splittings were typically a quarter off, and too large for tin(II)."}, "notes": ["The parameters are for atoms at rest. Velocities are for the γ ray of 23.87 keV. The splitting has the sign of eQVzz, for the excited level's tabulated quadrupole moment Q of −132 mb (Stone, IAEA, INDC(NDS)-0833, 2021).", "The isomer shift is against CaSnO₃ or SnO₂, from the density at the nucleus by a straight line that is fitted to the measured shifts of 27 sites. How well it ranks similar crystals hasn't been tested.", "Spin–orbit coupling is left out, which can move the gradients at and beside Sn. In our tests it moved some heavy elements' by next to nothing, and Bi's in Bi₂Se₃ by over half.", "The remaining notes are on the crystal's structure and ground state.", "The gap of a halide in r²SCAN+rVV10 is typically 25 to 35% too narrow, by our tests."], "values": {"sites": {"Sn": {"isomer_shift_mm_per_s": 4.27, "quadrupole_splitting_mm_per_s": -0.19, "Vzz_1e21_V_per_m2": 2.29, "asymmetry": 0.1, "Vzz_axis": "at 73° to its shortest bond (to Br)"}}}, "structure": {"cell": {"a": 8.463, "c": 19.041}, "sites": [["Sn", "9d", 0.5, 0, 0.5], ["Ge", "3b", 0, 0, 0.5], ["Br", "6c", 0, 0, 0.2554], ["Br", "18h", 0.1582, 0.8418, 0.586]], "relaxed_in": "r²SCAN+rVV10", "starting_structure": "a calculated one from the Alexandria database"}, "ground_state": {"method": "r²SCAN+rVV10", "program": "dft", "energy_above_hull_meV_per_atom": 49, "magnetic_order": "none"}, "notes_on_the_results": {"notes": ["By Löwdin's projections, Sn's valence shell holds 1.98 s and 1.44 p electrons, of which the p orbital along the axis of Vzz holds 0.46 electrons, and the two across it 0.49 each on average. These counts move charge from anions to cations, so they compare only between sites with like neighbours, and to about 0.03 electron. In our tests an imbalance of under 0.2 electron followed the gradient poorly. In a few test crystals an s electron was worth about +3.6 mm/s of shift, and a p electron −0.4."]}, "run_times": {"this_property": ["r²SCAN+rVV10 single point with electric field gradients (12 atoms, 98 k-points): 24 s on 4 vCPUs (Intel Xeon).", "r²SCAN+rVV10 single point (12 atoms, 98 k-points): 61 s on 4 vCPUs (Intel Xeon).", "Together these used 5.7 vCPU-minutes."]}}